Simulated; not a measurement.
{"formula": "BiTi8O7", "space_group": "Cmmm", "property": "dilute substitutional solute", "of": {"solute": "S"}, "method": {"name": "r²SCAN supercell, relaxed in a fixed cell and corrected for its strain", "program": "dft", "known_error": "In pure non-magnetic metals, plain r²SCAN missed 22 measured heats of solution by 0.13 eV on average and up to 0.5, 32 changes of volume by 0.6 Å³ and up to 3.8, with transition metals' the worst, and 18 bindings with a vacancy by 0.07 eV and up to 0.2, and all three heats at saturation were 0.3 to 0.7 eV too high; no compound was checked; no magnet was checked in this functional."}, "notes": ["An element's sites are numbered in the order in which the structure lists them.", "The values leave out spin–orbit coupling.", "The remaining notes are on the crystal's structure and ground state.", "Without a U, r²SCAN can turn an insulating oxide or halide with moments into a metal."], "caution": "The crystal's structure or ground state is in some doubt; see the notes after the results.", "structure": {"cell": {"a": 7.791, "b": 16.871, "c": 3.021}, "sites": [["Bi", "2a", 0, 0, 0], ["Ti", "4h", 0.328, 0, 0.5], ["Ti", "4j", 0, 0.2957, 0.5], ["Ti", "8p", 0.184, 0.1713, 0], ["O", "2b", 0.5, 0, 0], ["O", "4j", 0, 0.1778, 0.5], ["O", "8q", 0.1777, 0.3795, 0.5]], "relaxed_in": "r²SCAN", "starting_structure": "a calculated one from the Materials Project"}, "values": {"replaces": "O", "site": ["O", "2b", 0.5, 0, 0], "heat_of_solution_from_its_element_eV": -1.74, "chemical_potential_of_the_replaced_atom_for_that_heat_from_its_element_eV": -5.18, "heat_of_solution_at_saturation_eV": 1.14, "change_of_volume_Å3_per_solute_atom": 8.5}, "ground_state": {"method": "r²SCAN", "program": "dft", "energy_above_hull_meV_per_atom": 28, "magnetic_order": "ferromagnetic", "kind_of_order_is_decided_in_this_method": false}, "notes_on_the_results": {"notes": ["One atom of S took the place of one of O or Bi or Ti in a ferromagnetic supercell of 64 atoms that repeats every 9.8 Å, and the atoms were relaxed in the fixed cell. Each of seven unlike sites was calculated.", "Its heat of solution on O1 is −1.74 eV, counted from orthorhombic S₈ (space group Fddd), so dissolving it gives off heat. By these energies the host lies above a mixture of other phases, and so can't grow in equilibrium. The conditions that those would set stand in for its growth, with a chemical potential, counted from the element at 0 K, of −5.18 eV for O. The heat would be −1.57 eV on Bi, −0.78 eV on O3, −0.48 eV on O2, 0.24 eV on Ti3, 1.80 eV on Ti2 and 2.57 eV on Ti1. At saturation the heat on O1 is 1.14 eV, with chemical potentials, counted from the elements at 0 K, of −2.88 eV for S and −5.18 eV for O, in equilibrium with solid TiO from the Materials Project and solid TiS from the Materials Project. The higher the heat at saturation, the less dissolves. The host lies 28 meV per atom above its competing phases of other formulas, and is taken as level with them for the chemical potentials, which is a convention: setting them by the host and some of those phases could move a heat by many times that much.", "With the S on O1, relaxing moves the nearest atoms: 4 Ti by 0.24 Å outwards. The S stays on the site, and as nearest neighbours has 4 Ti at 2.26 Å. By the cell's stress and the host's bulk modulus, each atom of S would swell the crystal by 8.5 Å³, or 69% of a mean atom's volume. For the fixed cell's strain, 0.04 eV has been taken off its energy there. For a large misfit, larger cells changed the heats by up to 0.2 eV in our three tests, and may change them by more. The S has next to no moment. It changes the crystal's net moment by −3.82 μB. The supercell loses most of its net moment, so a lone defect's effect on the moment may be very different.", "On Bi the S would change the volume by −3.2 Å³, ends 0.64 Å off the site, and has 3 Ti at 2.38 to 2.82 Å. On O3 it would change the volume by +12.9 Å³, and has 4 Ti at 2.22 to 2.30 Å. On O2 it would change the volume by +11.3 Å³, and has 5 Ti at 2.26 Å.", "With the S on Ti3, a check fails. It changes the moments of atoms over 5.0 Å away by up to 0.4 μB, so the supercell has left the crystal's magnetic state. With the S on Ti2, a check fails. It changes the moments of atoms over 5.2 Å away by up to 0.5 μB, so the supercell has left the crystal's magnetic state. That bears only on a much dearer site's figure.", "No site between the atoms was calculated. Each cell was relaxed again after the S had been pushed 0.3 Å off its place, so that no symmetry could hold it. That lowered the cell's energy by 0.48 eV for the lone S on Bi and 1.61 eV for the lone S on Ti2, and the results above are for those forms. A lower form may still have been missed. Zero-point motion and the entropy of vibrations are left out.", "The remaining notes are on the crystal's structure and ground state.", "The magnetic order is undecided, since the lowest states are too close to rank with confidence. DFT often gives a metal weak moments that the real one lacks, so this one's may not be real."]}, "run_times": {"this_property": ["Choice of a supercell: 2 s on 16 vCPUs (AMD EPYC).", "r²SCAN single point (16 atoms, 768 k-points, spin-polarised): 1.9 min on 16 vCPUs (AMD EPYC).", "r²SCAN single point, 20 runs: from 72 s (64 atoms, 192 k-points) to 12 min (64 atoms, 192 k-points, spin-polarised) on 16 vCPUs, summing to 2.4 h.", "r²SCAN relaxation in a fixed cell, 24 runs (64 atoms, 3×3×3 k-mesh): from 69 s (spin-polarised, 6 steps) to 11 min (spin-polarised, 12 steps) on 16 vCPUs, summing to 2.1 h.", "Together these used 74 vCPU-hours.", "Its runs, timed or not, include those on the perfect crystal, but not any shared ones behind its elements' energies and its competing phases."]}}